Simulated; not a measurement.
{"formula": "TaPtAl", "space_group": "I4mm", "property": "band gap", "method": {"name": "HSE06, without phonons or spin–orbit coupling", "program": "dft", "known_error": "In our tests HSE06 closed several narrow gaps, of up to 0.3 eV, and an optical one of 0.75 eV. A zero can also be false where the real crystal has a lower symmetry."}, "structure": {"cell": {"a": 2.887, "c": 11.156}, "sites": [["Ta", "2a", 0, 0, 0], ["Pt", "2a", 0, 0, 0.3178], ["Al", "2a", 0, 0, 0.6718]], "relaxed_in": "r²SCAN", "starting_structure": "a calculated one from the Alexandria database"}, "values": {"band_gap_eV": 0.0, "band_gap_with_spin_orbit_eV": null}, "ground_state": {"method": "r²SCAN", "program": "dft", "energy_above_hull_meV_per_atom": 77, "band_gap_eV": 0.0, "band_gap_with_spin_orbit_eV": 0.0, "magnetic_order": "none"}, "notes_on_the_results": {"notes": ["HSE06 with spin–orbit coupling wasn't run, since so plain a metal would have no gap with it either."]}, "run_times": {"this_property": ["HSE06 single point with band energies (3 atoms, 512 k-points, bands at 3 k-points): 23 s on 16 vCPUs (Intel Xeon)."]}}